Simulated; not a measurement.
{"formula": "MgMn5O8", "space_group": "I-4m2", "property": "magnetic ground state among collinear orders", "method": {"name": "r²SCAN+U (U = 1.7 eV on Mn)", "program": "dft", "known_error": "On oxides and halides with a U in our tests, it told rightly whether a magnet has a net moment or is an antiferromagnet in 158 of 184, missed measured ordered moments by 0.3 μB on average, and gave an order to 10 of 11 that really have none. Its competing phases and elements may have used one too. Put on one zero, their energies agreed within 0.13 meV per atom in nine of ten, but about one magnetic run in fifty ended in another state."}, "notes": ["The moments are spins alone, and a site's is that within a sphere whose radius is about 0.4 of its atom's shortest bond.", "A label such as Mn1 counts that element's sites, in the structure's order.", "In our tests on oxides, the gap in r²SCAN with a U missed measured ones by 0.5 eV on average, and was about as often too wide as too narrow."], "caution": "Some of these results are doubtful; see the notes after them.", "values": {"magnetic_order": "ferrimagnetic", "kind_of_order_is_decided_in_this_method": false, "net_moment_μB_per_formula_unit": 5.0, "magnetisation_T": 0.37, "site_moments_μB": {"Mn1": 4.01, "Mn2": [3.37, -3.3], "O1": [0.06, -0.03], "O2": [0.05, -0.05]}, "list_of_orders": [{"order": "the ground state's order (spins opposed in all of the Mn2–Mn2 pairs at 2.87 Å, all at 2.90 Å, half of the Mn1–Mn2 pairs at 3.44 Å and all of the Mn2–Mn2 pairs at 5.52 Å)", "energy_meV_per_magnetic_atom": -41}, {"order": "spins opposed in all of the Mn2–Mn2 pairs at 2.87 Å, all at 2.90 Å, half of the Mn1–Mn2 pairs at 3.44 Å and none of the Mn2–Mn2 pairs at 5.52 Å", "energy_meV_per_magnetic_atom": -39}, {"order": "spins opposed in none of the Mn2–Mn2 pairs at 2.87 Å, all at 2.90 Å, half of the Mn1–Mn2 pairs at 3.44 Å and half of the Mn2–Mn2 pairs at 5.52 Å", "energy_meV_per_magnetic_atom": -29}, {"order": "parallel spins", "energy_meV_per_magnetic_atom": 0}]}, "structure": {"cell": {"a": 5.754, "c": 9.415}, "sites": [["Mg", "2a", 0, 0, 0], ["Mn", "2c", 0, 0.5, 0.25], ["Mn", "8i", 0.2512, 0, 0.3757], ["O", "8i", 0.2221, 0, 0.6172], ["O", "8i", 0.2741, 0, 0.129]], "relaxed_in": "r²SCAN+U (U = 1.7 eV on Mn)", "starting_structure": "a calculated one from the Materials Project"}, "ground_state": {"method": "r²SCAN+U", "program": "dft", "energy_above_hull_meV_per_atom": 2}, "notes_on_the_results": {"notes": ["By their coarse meshes of k-points, the list's energies can be several meV off.", "The magnetic order is undecided, since most of the net moment is that of Mn spins, alone or in chains or layers, on which the other spins' couplings largely cancel, and no order was obtained that differs only in that these alternate. The values are for the one that ends lowest. Spins are opposed in all of the Mn2–Mn2 pairs at 2.86 Å and in all at 2.89 Å.", "This is the lowest state found from 13 collinear starts. The list's distances and energies, per Mn, are from rougher runs with fewer k-points, on the structure relaxed from parallel spins. With the two compared states relaxed and with the full k-points, this state lies 43 meV per Mn below parallel spins. The list leaves out further states, from −29 up.", "In its magnetic order, a distortion strains the crystal by up to 0.4% and shifts atoms by up to 0.01 Å, which is averaged out in the structure that is given.", "The electrons with a U may settle in several states, and this is the lowest that a search found in this cell."]}}